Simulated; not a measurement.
{"formula": "K3MoCl6", "space_group": "P2_1/c", "property": "electric field gradients and quadrupole couplings", "method": {"name": "r²SCAN+U+rVV10 (U = 2.7 eV on Mo)", "program": "dft", "known_error": "In our tests on 74 crystals, none a known magnet or with a U, 83 quadrupole couplings lay typically 10% from the measured ones, but small ones can be far off, and in four salts with nearly degenerate d orbitals Fe's Mössbauer splittings were mostly 1.6 to 3 times too large."}, "notes": ["The gradients are for atoms at rest. Vzz is the tensor's principal value of largest size. A coupling is the size of eQVzz/h, for the isotope's tabulated quadrupole moment Q (Stone, IAEA, INDC(NDS)-0833, 2021). A site's number counts its element's sites in the structure's order.", "The gradients are those of the magnetic state, whose order, uneven filling of the orbitals or slight distortion can give a site a gradient or an asymmetry that the structure's symmetry forbids. Where it makes a site's atoms differ, the largest is given. An NQR line leaves out the hyperfine field of that order, which would split it.", "The remaining notes are on the crystal's structure and ground state.", "r²SCAN+U+rVV10 can choose the wrong magnetic order, or give one to a crystal that really has none."], "caution": "Some of these results are doubtful; see the notes after them.", "values": {"sites": {"K1": {"Vzz_1e21_V_per_m2": 0.99, "asymmetry": 0.82, "isotope": "39K", "quadrupole_coupling_size_MHz": 1.44, "highest_NQR_line_MHz": 0.797}, "K2": {"Vzz_1e21_V_per_m2": 1.39, "asymmetry": 0.36, "isotope": "39K", "quadrupole_coupling_size_MHz": 2.03, "highest_NQR_line_MHz": 1.03}, "K3": {"Vzz_1e21_V_per_m2": -0.8, "asymmetry": 0.99, "isotope": "39K", "quadrupole_coupling_size_MHz": 1.17, "highest_NQR_line_MHz": 0.675}, "Mo1": {"Vzz_1e21_V_per_m2": 3.02, "asymmetry": 0.64, "isotope": "95Mo", "quadrupole_coupling_size_MHz": 1.61, "highest_NQR_line_MHz": 0.451}, "Mo2": {"Vzz_1e21_V_per_m2": -1.75, "asymmetry": 0.3, "isotope": "95Mo", "quadrupole_coupling_size_MHz": 0.928, "highest_NQR_line_MHz": 0.274}, "Cl1": {"Vzz_1e21_V_per_m2": 10.2, "asymmetry": 0.07, "Vzz_axis": "towards a neighbouring Mo", "isotope": "35Cl", "quadrupole_coupling_size_MHz": 20.1, "highest_NQR_line_MHz": 10.0}, "Cl2": {"Vzz_1e21_V_per_m2": 10.6, "asymmetry": 0.14, "Vzz_axis": "towards a neighbouring Mo", "isotope": "35Cl", "quadrupole_coupling_size_MHz": 20.9, "highest_NQR_line_MHz": 10.5}, "Cl3": {"Vzz_1e21_V_per_m2": 10.0, "asymmetry": 0.16, "Vzz_axis": "towards a neighbouring Mo", "isotope": "35Cl", "quadrupole_coupling_size_MHz": 19.8, "highest_NQR_line_MHz": 9.93}, "Cl4": {"Vzz_1e21_V_per_m2": 9.72, "asymmetry": 0.19, "Vzz_axis": "towards a neighbouring Mo", "isotope": "35Cl", "quadrupole_coupling_size_MHz": 19.2, "highest_NQR_line_MHz": 9.66}, "Cl5": {"Vzz_1e21_V_per_m2": 9.78, "asymmetry": 0.16, "Vzz_axis": "towards a neighbouring Mo", "isotope": "35Cl", "quadrupole_coupling_size_MHz": 19.3, "highest_NQR_line_MHz": 9.7}, "Cl6": {"Vzz_1e21_V_per_m2": 8.96, "asymmetry": 0.0, "Vzz_axis": "towards a neighbouring Mo", "isotope": "35Cl", "quadrupole_coupling_size_MHz": 17.7, "highest_NQR_line_MHz": 8.85}}}, "structure": {"cell": {"a": 12.629, "b": 7.528, "c": 11.953, "beta": 108.36}, "sites": [["K", "4e", 0.0947, 0.0549, 0.355], ["K", "4e", 0.317, 0.5681, 0.2644], ["K", "4e", 0.3181, 0.0706, 0.1143], ["Mo", "2a", 0, 0, 0], ["Mo", "2d", 0.5, 0, 0.5], ["Cl", "4e", 0.0947, 0.2244, 0.5999], ["Cl", "4e", 0.1215, 0.0022, 0.8752], ["Cl", "4e", 0.1317, 0.6818, 0.6524], ["Cl", "4e", 0.3473, 0.7021, 0.0057], ["Cl", "4e", 0.3507, 0.2094, 0.3931], ["Cl", "4e", 0.5004, 0.1357, 0.6895]], "relaxed_in": "r²SCAN+U+rVV10 (U = 2.7 eV on Mo)", "starting_structure": "a calculated one from the Materials Project"}, "ground_state": {"method": "r²SCAN+U+rVV10", "program": "dft", "energy_above_hull_meV_per_atom": 0, "magnetic_order": "antiferromagnetic"}, "notes_on_the_results": {"notes": ["By Löwdin's projections, Cl1's p orbital along the axis of Vzz holds 1.75 electrons, and the two across it 1.93 each on average; Cl2's p orbital along the axis of Vzz holds 1.74 electrons, and the two across it 1.93 each on average; Cl3's p orbital along the axis of Vzz holds 1.75 electrons, and the two across it 1.94 each on average. These counts move charge from anions to cations, so they compare only between sites with like neighbours, and to about 0.03 electron. In our tests an imbalance of under 0.2 electron followed the gradient poorly.", "Where the asymmetry is near 1, Vzz's sign and axis say little.", "The remaining notes are on the crystal's structure and ground state.", "Only estimates put some other structures of this formula higher, so one may still be lower. They rest partly on a stored DFT result in the DFT code's r²SCAN+U, shifted by a fit to the scale of the DFT code's r²SCAN+U+rVV10, and partly on a structure that a learned potential relaxed, and DFT didn't.", "The spins lie 7.1 Å or more apart and hardly couple, so they would be paramagnetic at all but the lowest temperatures.", "The gap in r²SCAN+U+rVV10 may be too narrow, but a U on Mo or W can also open a gap in a crystal that is really a metal."]}, "run_times": {"this_property": ["r²SCAN+U+rVV10 single point with electric field gradients (40 atoms, 36 k-points, spin-polarised): 2.0 min on 16 vCPUs (AMD EPYC).", "r²SCAN+U+rVV10 single point (40 atoms, 36 k-points, spin-polarised): 2.7 min on 16 vCPUs (AMD EPYC).", "Together these used 76 vCPU-minutes."]}}